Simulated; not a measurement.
{"title": "GaBr₃ leaving (*As)(*Br)GaBr₂, on bare GaAs(110) (after 3 Br₂)", "sort": "desorption of a product", "process": "chemical etching, by neutral molecules or atoms in a vacuum, with no ions, light or solvent", "equation": "(*As)(*Br)GaBr₂ → the surface without it + GaBr₃(g)", "notation": "A star marks an atom that is bound to the rest of the solid, a dot a dangling bond, and (g) one molecule or atom in the gas.", "surface": "bare GaAs(110). The surface had already been through *Ga + *As + Br₂(g) → *Ga–Br + *As–Br. Then came *GaBr + *As + Br₂(g) → *GaBr–Br + *As–Br. Then came *GaBr₂ + *As + Br₂(g) → *GaBr₂–Br + *As–Br. Each earlier step gave the lowest such product that a search found, whatever its barrier. A freer search of one of those steps ended with another bond broken, and the search for this step didn't start from that form, whatever its energy.", "series": [{"series": "A surface atom desorbs with its end groups (the earlier steps: 3 × Br₂ on one cation; what leaves with it: Br₃)", "what_changes": "the surface and its site", "here": "bare GaAs(110); Ga"}, {"series": "A surface atom desorbs with its end groups (the surface: bare GaAs(110); the earlier steps: 3 × X₂ on one Ga; what leaves with it: X₃; the atom: Ga)", "what_changes": "the halogen X", "here": "Br"}], "method": {"slab": "The slab was cut from the bulk crystal, with 5 atomic layers and a bare, relaxed back. The lowest 2 are held. For this record DFT relaxed all but the 24 held atoms of the slab's 66 (Ga₃₀As₃₀Br₆), in a periodic cell of 11.98 by 11.30 Å at 90° (1.35 nm²) that is 25 Å high. The cell's sides and the held atoms' places were set beforehand, with our DFT code, another plane-wave PAW code.", "dft": "Plane-wave PAW DFT in VASP 6.6.1, with a cutoff of 500 eV, a 2×2 mesh of k-points shifted from Γ by 0.5 and 0.5 of a step, Gaussian smearing of 0.01 eV and a dipole correction. Each gas is one molecule in a box, at the same cutoff. The PAW datasets are VASP's As_GW, As_d, Br_GW and Ga_d, whose projectors are applied in real space on slabs. Of an element's two, the one with the d shell as valence is for its atoms in the bonds that the search named, those that leave, those bound to N, O or F before the step, and a gas's. Structures were converged on r²SCAN+rVV10's own forces, to 0.045 eV/Å unless a doubt says otherwise, by our optimiser, in which a learned potential only chooses the next point. Each energy is then a single point from a fresh start, with its total moment held at a whole number. Where a closed shell on a slab had orbitals that polarise easily, or a narrow gap, a start with opposed moments was tried too, and a triplet if that won, if the gap was narrow or, in r²SCAN+rVV10, if one atom had filled and empty levels close together. A molecule with a small gap was tried at other total moments. Other methods began from r²SCAN+rVV10's moments, and on a slab kept an open shell's total. The lowest state is given, and that search can miss a lower one. The values in HSE06-D3(BJ), rev-vdW-DF2 and RPBE are such single points on r²SCAN+rVV10's structures, and not those methods' own minima or saddles. RPBE has no dispersion term, so can put a state that dispersion binds, as it does a large adsorbed molecule, far too high. Short launches in RPBE start each run, seed its spins, and print the charges of r²SCAN+rVV10's orbitals, which they then hold still. Their energies and forces, of which VASP can warn, aren't used. HSE06's exact exchange is on VASP's coarser grid (PRECFOCK = Fast), which by an estimate puts about 1% of such cases off by 0.02 to 0.05 eV, or over 10% of a small value.", "search": "Paths were searched with the potential PET-MAD (PET-MAD-S 1.6, learned from r²SCAN without spin), with D3(BJ) added. From 1 choice of reacting atoms it relaxed 80 poses with the bonds half made, tried to climb from 2 of them to saddles, and drove the bonds from 10 other starts, and found 10 paths, repeats included. 2 of the lowest paths were then tried in DFT. The record gives the lowest, preferring those without side reactions. A lower path, or another reaction altogether, may exist. Beside those counts, a second search from 22 new starts, with another learned potential, offered DFT one further path. The path that is given came from it. The lowest product was also sought by a second search, from new starts.", "zero_point_terms": "They are harmonic, from the vibrations of 10 atoms at and around the reacting bonds, with all the others held. DFT's are from central differences of 0.03 Å, which soften the turning of an X–H, so that a free H₂'s or HF's reads up to about 200i cm⁻¹. "}, "known_errors": ["This sort of step hasn't been checked against measurements. Where 17 saddles from the same search were set against experiments, mostly for small molecules on silicon and metals, r²SCAN+rVV10's energy from the gas was off by 0.38 eV on average (70% of their mean size), and too low in 16. These checks, and any counts of repeated searches, are from calculations in our DFT code, another code. The quickest 26 of 28 steps that were searched afresh in both codes had the same sort of outcome, though in one a search found only a part of the path. Their r²SCAN+rVV10 barriers and other energies differed by a mean 0.018 eV (under 2%), and by at most 0.05 eV but for two reaction energies (0.13 and 0.28 eV), whose searches probably found different products. The other 2 weren't compared.", "In a random 44 steps with a whole barrier, a harder search from another seed moved that by a mean 0.04 eV (3%), and lowered no highest saddle by over 0.05 eV, but in two it found only a barrier 0.3 or 0.5 eV (5 or 48%) higher. Of eight with a partial or stray path, it lowered one by 1.05 eV (75% of those barriers' mean). Of 11 with no barrier, it gave a saddle in one. ", "Energies are electronic ones, extrapolated to no smearing, with no zero-point, thermal or entropy terms and no spin–orbit coupling. They hold for this slab and coverage, and the slab's size wasn't varied for this case.", "A surface that earlier steps prepared may not be in its lowest form. "], "reacting_bonds": {"mechanism_searched": "The reacting Ga atom and its Br₃ are drawn away from every atom that holds them. They may rest on others before they desorb.", "site_and_mechanism": "directly", "bonds_to_break": ["Ga49–As55", "Br61–Ga51"]}, "outcome": "No saddle was found. The atoms were dragged into the product's bonding, and fell out of it when they were let go. So as far as it was followed, the step needs only the rise to the products apart. The rest of the way to the gas wasn't calculated. ", "values": [{"quantity": "rise with no saddle", "definition": "The energy of the products apart less that of the surface before the step. r²SCAN+rVV10 found no saddle on the way. The other methods didn't test for one.", "eV": {"HSE06-D3(BJ)": 1.36, "rev-vdW-DF2": 1.01, "RPBE": 0.0}, "zero_point_term_to_add_eV": {"r²SCAN+rVV10": -0.02}}, {"quantity": "reaction energy", "definition": "The energy of the products apart less that of the surface before the step. It's negative where the step releases energy. The surface after is the lowest of 2 relaxed forms.", "eV": {"HSE06-D3(BJ)": 1.36, "rev-vdW-DF2": 1.01, "RPBE": 0.0}, "zero_point_term_to_add_eV": {"r²SCAN+rVV10": -0.02}}], "notes": ["A separate search over sites and conformers found no product of this equation alone that lies more than 0.05 eV below this path's."], "states": {"about": "All of these are r²SCAN+rVV10's, unless a key names another method. An atom's number is its place in the cell, and a bonded neighbour is any atom within about 1.3 times the sum of the covalent radii, which at a saddle can be a mere contact. Energies count from the surface before the step, with any arriving gas far away. A slab's gap and edges are those of the whole thin slab at its k-points, surface states and underside included, so they aren't the material's own. Those points omit Γ, so they can overstate even the slab's gap, and serve only to compare states. Where a molecule has no bound empty level, its LUMO is a state of its box. The dipole is the whole cell's, and is positive where its positive end is on top. Bader's charges are from VASP's smooth valence density, in basins that critic2 found, and in tests lay up to 0.23 e from those of our DFT code (about 6% of Si's, and 10% of H's). ", "in_order": [{"state": "the surface before the step", "is": "a minimum", "energy_eV": 0.0, "lengths_Å": {"Ga49–As55": 2.57, "Br61–Ga51": 2.55}, "bonded_neighbours_Å": {"Ga49": "Br63 2.28, Br65 2.29, Br61 2.48, As55 2.57", "Ga51": "As57 2.39, As45 2.46, As55 2.52, Br61 2.55", "As55": "Br62 2.49, Ga51 2.52, Ga49 2.57, Ga40 2.60", "Br61": "Ga49 2.48, Ga51 2.55"}, "bader_charges_e": {"Ga49": 1.23, "Ga51": 0.76, "As55": -0.2, "Br61": -0.49}, "gap_eV": {"r²SCAN+rVV10": 1.51, "HSE06-D3(BJ)": 1.95}, "band_edges_from_the_vacuum_eV": {"r²SCAN+rVV10": {"highest_filled": -6.2, "lowest_empty": -4.69}, "HSE06-D3(BJ)": {"highest_filled": -6.42, "lowest_empty": -4.48}}, "dipole_e_Å": -0.55}, {"state": "the path's start", "is": "a minimum", "energy_eV": 0.0, "lengths_Å": {"Ga49–As55": 2.57, "Br61–Ga51": 2.55}}, {"state": "the path's end", "is": "no minimum, but the point to which the atoms were dragged", "energy_eV": 0.76, "lengths_Å": {"Ga49–As55": 4.43, "Br61–Ga51": 4.0}}, {"state": "the surface after the step", "is": "a minimum", "bonded_neighbours_Å": {"Ga51": "As57 2.38, As45 2.43, As55 2.46", "As55": "Ga51 2.46, Ga40 2.50, Br62 2.53"}, "bader_charges_e": {"Ga51": 0.62, "As55": -0.06}, "gap_eV": {"r²SCAN+rVV10": 1.52, "HSE06-D3(BJ)": 1.94}, "band_edges_from_the_vacuum_eV": {"r²SCAN+rVV10": {"highest_filled": -5.72, "lowest_empty": -4.2}, "HSE06-D3(BJ)": {"highest_filled": -5.92, "lowest_empty": -3.98}}, "dipole_e_Å": -0.17}, {"state": "the leaving gas", "is": "a molecule of GaBr₃", "bonded_neighbours_Å": {"Ga49": "Br61 2.25, Br65 2.25, Br63 2.25", "Br61": "Ga49 2.25"}, "bader_charges_e": {"Ga49": 1.33, "Br61": -0.45}, "homo_lumo_gap_eV": {"r²SCAN+rVV10": 4.69, "HSE06-D3(BJ)": 5.53}}]}, "structures": {"about": "Positions in Å of the reacting groups and the atoms that hold them, with the vacuum along +z. The minima and saddles are r²SCAN+rVV10's. The slab is periodic in its plane, so two bonded atoms may be printed a cell apart.", "the path's start": "Ga40 5.96 2.95 12.19; As45 8.00 -1.41 12.32; Ga49 5.99 0.74 16.83; Ga51 8.14 0.28 14.10; As55 6.24 1.88 14.54; As57 10.04 1.67 14.52; Br61 7.59 -1.04 16.21; Br62 7.42 3.79 15.62; Br63 6.93 1.87 18.58; Br65 3.95 -0.17 17.36", "the surface after the step": "Ga40 6.01 2.85 12.27; As45 7.99 -1.42 12.31; Ga51 8.03 0.49 13.83; As55 6.07 1.80 14.54; As57 9.98 1.68 14.49; Br62 7.29 3.72 15.64"}, "run_times": ["search for the lowest product with the learned potential PET-MAD and D3(BJ), 5 runs (62 to 66 atoms): 72 to 205 s each on 16 vCPUs (AMD EPYC, Intel Xeon).", "r²SCAN+rVV10 relaxation in VASP, with the learned potential PET-MAD choosing the steps, 13 runs (60 to 66 atoms): 416 to 1,912 s each on 32 vCPUs (AMD EPYC, Intel Xeon).", "r²SCAN+rVV10 single point in VASP, after a rough start in RPBE, 16 runs (60 to 66 atoms): 388 to 2,859 s each on 32 vCPUs (AMD EPYC, Intel Xeon).", "r²SCAN+rVV10 relaxation of a molecule in VASP, with the learned potential PET-MAD choosing the steps, 3 runs (2 to 4 atoms): 174 to 371 s each on 8 vCPUs (AMD EPYC, Intel Xeon).", "r²SCAN+rVV10 single point of a molecule in VASP, after a rough start in RPBE, 3 runs (2 to 4 atoms): 150 to 199 s each on 8 vCPUs (AMD EPYC).", "relaxations with the learned potential PET-MAD and D3(BJ) (66 atoms): 51 s on 8 vCPUs (Intel Xeon).", "search for the step's paths with the learned potential PET-MAD and D3(BJ) (66 atoms): 182 s on 16 vCPUs (AMD EPYC).", "starts for a second search with the learned potential PET-MAD and D3(BJ) (66 atoms): 76 s on 8 vCPUs (Intel Xeon).", "searches for saddles and their ends with a learned potential, and not DFT (66 atoms): 18 s on one shared H100.", "single points on a second search's paths with the learned potential PET-MAD and D3(BJ) (66 atoms): 23 s on 4 vCPUs (AMD EPYC).", "r²SCAN+rVV10 search for saddles and their ends in VASP, with the learned potential PET-MAD choosing the steps (66 atoms): 20,258 s on 32 vCPUs (AMD EPYC).", "first guesses at the step's saddles with the learned potential PET-MAD and D3(BJ) (66 atoms): 89 s on 16 vCPUs (Intel Xeon).", "relaxations with a learned potential, and not DFT (62 atoms): 1 s on one shared H100.", "checks of the proposed structures with the learned potential PET-MAD and D3(BJ) (66 atoms): 49 s on 8 vCPUs (Intel Xeon).", "rev-vdW-DF2 single point of a molecule in VASP, after a rough start in RPBE (4 atoms): 104 s on 8 vCPUs (Intel Xeon).", "RPBE single point of a molecule in VASP, after a rough start in RPBE (4 atoms): 43 s on 8 vCPUs (Intel Xeon).", "HSE06-D3(BJ) single point of a molecule in VASP, after a rough start in RPBE (4 atoms): 63 s on 8 vCPUs (Intel Xeon).", "rev-vdW-DF2 single point in VASP, after a rough start in RPBE, 2 runs (62 to 66 atoms): 351 to 1,553 s each on 32 vCPUs (AMD EPYC, Intel Xeon).", "RPBE single point in VASP, after a rough start in RPBE, 2 runs (62 to 66 atoms): 236 to 268 s each on 32 vCPUs (AMD EPYC, Intel Xeon).", "HSE06-D3(BJ) single point in VASP, after a rough start in RPBE, 2 runs (62 to 66 atoms): 2,346 to 2,624 s each on 32 vCPUs (AMD EPYC).", "r²SCAN+rVV10 force constants by finite differences in VASP, 2 runs (62 to 66 atoms): 6,648 to 6,740 s each on 32 vCPUs (AMD EPYC, Intel Xeon).", "r²SCAN+rVV10 force constants by finite differences in VASP (4 atoms): 1,287 s on 8 vCPUs (Intel Xeon)."]}